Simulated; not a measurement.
{"formula": "Ca2Cu2Sn", "space_group": "Immm", "property": "orbital make-up of the electronic states", "method": {"name": "r²SCAN, with Löwdin's projections of the states", "program": "our DFT code", "known_error": "In our tests on 61 crystals, our DFT code and VASP agreed within 0.05 eV on a centre and 1 point on a share nine times in ten, but another choice of orbitals often changes a share by 10 to 60% of itself, and typically moves a centre by 0.1 eV, or by 0.3 for an early metal's d and 0.7 for a metal's p."}, "notes": ["Our DFT code projects the states on free atoms' orbitals, made orthogonal by Löwdin's method, and our own script averages over energy, so counts and shares are approximate.", "A shell's centre is the mean energy of the middle 80% of its filled states, over all its element's atoms, and its marks are the means around their 10% and 90% points. Its count includes its share of the bonds, so a formally empty shell has one too.", "Energies are from the Fermi level, and states are counted down to −12 eV, or −17 for Sn 5s and Sn 5p. A shell may have gaps between its marks, so its centre is a mean and needn't be a level. Weight in a distant band can pull a mark far out, and the centre too.", "Densities of states are of both spins, and are converged to about 5%, except beside narrow peaks and in dips. Those at the Fermi level are averaged over about 0.1 eV, so beside a steep edge they take in its tail.", "The rest of the states lies in shells that aren't named, such as most elements' outer s, or in no orbital, as between the atoms. Most metals' empty p shells aren't projected on, so their neighbours' counts and shares take in part of that weight.", "The empty d shell of Ca is projected on for the shares, and not for the counts.", "The d shell of Ca is wide enough to take in part of the neighbours' states, so its weight at the Fermi level can be too high.", "These states are calculated without spin–orbit coupling, which would split Sn 5p."], "structure": {"cell": {"a": 4.456, "b": 5.624, "c": 8.726}, "sites": [["Ca", "4i", 0, 0, 0.2997], ["Cu", "4g", 0, 0.2813, 0], ["Sn", "2b", 0, 0.5, 0.5]], "relaxed_in": "r²SCAN", "starting_structure": "a calculated one from the Alexandria database"}, "values": {"filled_shells": {"Cu 3d": {"electrons_per_atom": 9.8, "centre_eV": -3.2, "lower_mark_eV": -3.7, "upper_mark_eV": -2.5}, "Sn 5s": {"electrons_per_atom": 1.6, "centre_eV": -7.68, "lower_mark_eV": -8.7, "upper_mark_eV": -3.1}, "Sn 5p": {"electrons_per_atom": 4.1, "centre_eV": -2.45, "lower_mark_eV": -4.8, "upper_mark_eV": -0.8}}, "states_at_the_fermi_level_per_eV_per_atom": 0.29, "mean_states_per_eV_per_atom_in_ranges_from_the_fermi_level": {"−1.5 to 0 eV": 0.42, "−0.3 to 0 eV": 0.21, "0 to 0.3 eV": 0.47, "0 to 1.5 eV": 0.56}, "shares_at_the_fermi_level_percent": {"Ca 3d": 42, "Sn 5p": 14, "Cu 3d": 7, "Sn 5s": 2, "the rest": 36}, "states_at_the_fermi_level_per_eV_per_atom_of_its_element": {"Ca 3d": 0.3, "Cu 3d": 0.047, "Sn 5s": 0.022, "Sn 5p": 0.2}}, "ground_state": {"method": "r²SCAN", "program": "our DFT code", "energy_above_hull_meV_per_atom": 71, "magnetic_order": "none"}, "notes_on_the_results": {"notes": ["Within 1.5 eV of the Fermi level the density of states, per eV and atom and averaged over about 0.1 eV, is highest (0.79) at the upper end of that range. Within 1.5 eV of the Fermi level it is lowest (0.20) at −0.15 eV."]}, "run_times": {"this_property": ["Our DFT code, r²SCAN single point with density of states, 2 runs (5 atoms, 9×9×9 k-mesh, 17×17×17 k-mesh for the density of states): 15 to 20 s each on 16 vCPUs (AMD EPYC).", "Of these, the runs added for the analysis of the shells (methods run: r²SCAN) used 4.0 vCPU-minutes.", "Of these, the runs added for the analysis of the Fermi level (methods run: r²SCAN) used 5.3 vCPU-minutes.", "A calculation may also rest on runs that weren't added for it."]}}